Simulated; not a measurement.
{"formula": "VMoPt6", "space_group": "C2/m", "property": "plasma frequency and Fermi velocity", "method": {"name": "r²SCAN", "program": "The DFT code and BoltzTraP2 26.3.1", "known_error": "In our tests on 28 metals, its plasma frequencies missed the measured ones by 13% in the median and were mostly too high, most of all in the magnets Fe and FeSn, at 1.7 and 2.6 times the measured."}, "notes": ["BoltzTraP2 interpolated the bands from 10564 irreducible k-points. The sums over the Fermi surface are at 300 K, without spin–orbit coupling, averaged over magnetic domains. The plasma frequency is Drude's, unscreened. All electrons are taken to have one mean free path λ, which isn't calculated. Correlations that make electrons heavier are left out.", "These are the figures of the magnetic order that is given, and can change much with that order.", "The remaining notes are on the crystal's structure and ground state.", "r²SCAN can give a metal moments that are too large, or that the real one lacks, and can choose the wrong order."], "caution": "Some of these results are doubtful; see the notes after them.", "structure": {"cell": {"a": 8.874, "b": 3.885, "c": 7.742, "beta": 115.88}, "sites": [["V", "2a", 0, 0, 0], ["Mo", "2c", 0, 0, 0.5], ["Pt", "4i", 0.2496, 0, 0.3747], ["Pt", "4i", 0.2504, 0, 0.8754], ["Pt", "4i", 0.4986, 0, 0.2512]], "relaxed_in": "r²SCAN", "starting_structure": "a calculated one from the Alexandria database"}, "values": {"plasma_frequency_eV": 3.02, "rms_fermi_velocity_1e5_m_per_s": 3.18, "resistivity_times_mean_free_path_1e-16_ohm_m2": 19.1, "lowest_plasma_frequency_eV": 2.86, "highest_plasma_frequency_eV": 3.22, "resistivity_times_mean_free_path_along_best_axis_1e-16_ohm_m2": 17.1, "resistivity_times_mean_free_path_along_worst_axis_1e-16_ohm_m2": 20.7}, "ground_state": {"method": "r²SCAN", "program": "dft", "energy_above_hull_meV_per_atom": 11, "magnetic_order": "antiferromagnetic", "kind_of_order_is_decided_in_this_method": false}, "notes_on_the_results": {"notes": ["The plasma frequency is 3.22 eV along b, 2.97 at 7° from c and 2.86 at 7° from the normal to the bc plane, with a root mean square of 3.02. On their own k-mesh, these sums have 0.52 states per eV and atom at the Fermi level.", "The resistivity times λ is 17.1 × 10⁻¹⁶ Ω m² along b, 20.1 along [101] and 20.7 at 10° from [10−1], with a harmonic mean of 19.1.", "These figures aren't quite converged: between the two densest k-meshes that were used, the lowest, the middle and the highest plasma frequency differ by 0.08, 0.13 and 0.17 eV, and their root mean square by 4%.", "The remaining notes are on the crystal's structure and ground state.", "The magnetic order is undecided, since the lowest states are too close to rank with confidence.", "A non-collinear magnetic order, of which none was calculated, is likely to be lower."]}, "run_times": {"this_property": ["r²SCAN single point with band energies, 48 runs (16 atoms, 400 k-points, spin-polarised): from 74 s (bands at 226 k-points) to 3.1 min (bands at 391 k-points) on 16 vCPUs, summing to 1.8 h.", "BoltzTraP2, band interpolation and Boltzmann transport, 3 runs (16 atoms, 20 bands): from 5 s (176 irreducible k-points) to 11 s (1,302 irreducible k-points) on 4 vCPUs (AMD EPYC), summing to 21 s.", "BoltzTraP2, band interpolation and Boltzmann transport, 2 runs (16 atoms, 20 bands): 26 s (3,631 irreducible k-points) and 5.1 min (10,564 irreducible k-points) on 32 vCPUs (AMD EPYC).", "Together these used 32 vCPU-hours."]}}